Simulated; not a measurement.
{"formula": "ScInO3", "space_group": "P6_3/mmc", "property": "infrared spectrum", "method": {"name": "r²SCAN, from the harmonic vibrations at Γ and the Born charges", "program": "dft", "known_error": "In our tests of r²SCAN on 200 measured infrared and Raman lines of 41 crystals, half of the frequencies were within 1.6% and nine in ten within 7%, soft ones worst, but no intensity was compared with a measurement."}, "notes": ["By symmetry, the optical modes are A1g + E1g + 3E2g, seen in Raman spectra alone; 3A2u + 3E1u, seen in infrared spectra alone; and 3B1g + 2B2u + 2E2u, seen in neither.", "Only a few kinds of bond are examined in naming a mode's motion, so it may also stretch others.", "The lines are at their harmonic, transverse frequencies. Stability away from Γ wasn't calculated. Intensities are areas, averaged over directions and for a mole of the formula as it's written. A relative one has the largest as 100, and is null where symmetry forbids the line. Brackets give the direction of the field that is absorbed. Only the main shares of the kinetic energy are given.", "The remaining notes are on the crystal's structure and ground state.", "The gap in r²SCAN is typically 20 to 30% too narrow, by our tests."], "caution": "Some of these results are doubtful; see the notes after them.", "values": {"infrared_active_lines": 6, "strongest_line_cm-1": 315, "its_intensity_km_per_mol": 1395, "total_intensity_km_per_mol": 4372, "highest_polar_longitudinal_frequency_cm-1": 734, "lines": [{"frequency_cm-1": 72, "symmetry": "E2u", "relative_intensity": null, "raman_active": false, "kinetic_energy": "In 86%"}, {"frequency_cm-1": 102, "symmetry": "E2g", "relative_intensity": null, "raman_active": true, "kinetic_energy": "Sc 75%, O 25%"}, {"frequency_cm-1": 121, "symmetry": "E1u (⊥ c)", "relative_intensity": 0, "raman_active": false, "kinetic_energy": "Sc 53%, In 30%, O 17%"}, {"frequency_cm-1": 150, "symmetry": "B2u", "relative_intensity": null, "raman_active": false, "kinetic_energy": "In 93%"}, {"frequency_cm-1": 176, "symmetry": "A2u (∥ c)", "relative_intensity": 32, "raman_active": false, "kinetic_energy": "O 68%, In 30%"}, {"frequency_cm-1": 181, "symmetry": "B1g", "relative_intensity": null, "raman_active": false, "kinetic_energy": "Sc 50%, O 50%"}, {"frequency_cm-1": 315, "symmetry": "E1u (⊥ c)", "relative_intensity": 100, "raman_active": false, "kinetic_energy": "O 83%"}, {"frequency_cm-1": 320, "symmetry": "E2u", "relative_intensity": null, "raman_active": false, "kinetic_energy": "O 86%"}, {"frequency_cm-1": 321, "symmetry": "A2u (∥ c)", "relative_intensity": 60, "raman_active": false, "kinetic_energy": "Sc 75%, O 17%", "motion": "stretches Sc–O"}, {"frequency_cm-1": 337, "symmetry": "E2g", "relative_intensity": null, "raman_active": true, "kinetic_energy": "O 99%"}, {"frequency_cm-1": 342, "symmetry": "E1g", "relative_intensity": null, "raman_active": true, "kinetic_energy": "O 100%"}, {"frequency_cm-1": 407, "symmetry": "B1g", "relative_intensity": null, "raman_active": false, "kinetic_energy": "O 73%, Sc 27%"}, {"frequency_cm-1": 450, "symmetry": "A2u (∥ c)", "relative_intensity": 22, "raman_active": false, "kinetic_energy": "O 92%"}, {"frequency_cm-1": 598, "symmetry": "E2g", "relative_intensity": null, "raman_active": true, "kinetic_energy": "O 76%, Sc 24%", "motion": "stretches Sc–O"}, {"frequency_cm-1": 598, "symmetry": "E1u (⊥ c)", "relative_intensity": 100, "raman_active": false, "kinetic_energy": "O 76%, Sc 24%", "motion": "stretches Sc–O"}, {"frequency_cm-1": 599, "symmetry": "B2u", "relative_intensity": null, "raman_active": false, "kinetic_energy": "O 93%", "motion": "stretches Sc–O"}, {"frequency_cm-1": 602, "symmetry": "A1g", "relative_intensity": null, "raman_active": true, "kinetic_energy": "O 100%", "motion": "stretches Sc–O"}, {"frequency_cm-1": 651, "symmetry": "B1g", "relative_intensity": null, "raman_active": false, "kinetic_energy": "O 77%, Sc 23%", "motion": "stretches Sc–O"}]}, "structure": {"cell": {"a": 3.434, "c": 12.532}, "sites": [["Sc", "2c", "1/3", "2/3", 0.25], ["In", "2a", 0, 0, 0], ["O", "2b", 0, 0, 0.25], ["O", "4f", "1/3", "2/3", 0.0814]], "relaxed_in": "r²SCAN", "starting_structure": "a calculated one from the Alexandria database"}, "ground_state": {"method": "r²SCAN", "program": "dft", "energy_above_hull_meV_per_atom": 89, "magnetic_order": "none"}, "notes_on_the_results": {"notes": ["The second strongest line, at 598 cm⁻¹, is 100% as strong as the strongest, so a small error could make them change places.", "The Born charges, as means over directions and each element's atoms, are 3.75 for Sc, 3.34 for In and −2.36 for O. A line's dipole needn't follow from the mean Born charges, since their principal values run from −2.86 to −1.65 for O.", "The remaining notes are on the crystal's structure and ground state.", "Another structure of this formula, one from OQMD in space group R-3, lies 52 meV per atom below the crystal."]}, "run_times": {"this_property": ["r²SCAN DFPT Γ-point phonons, permittivity and Born charges with their ground state (10 atoms, 192 k-points, further k-points of its own for the field's response): 41 s on 16 vCPUs (Intel Xeon)."]}}